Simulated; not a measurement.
{"formula": "TaNb4C4", "space_group": "I4/m", "property": "plasma frequency and Fermi velocity", "method": {"name": "r²SCAN", "program": "The DFT code and BoltzTraP2 26.3.1", "known_error": "In our tests on 28 metals, its plasma frequencies missed the measured ones by 13% in the median and were mostly too high, most of all in the magnets Fe and FeSn, at 1.7 and 2.6 times the measured."}, "notes": ["BoltzTraP2 interpolated the bands from 708 irreducible k-points. The sums over the Fermi surface are at 300 K, without spin–orbit coupling. The plasma frequency is Drude's, unscreened. All electrons are taken to have one mean free path λ, which isn't calculated. Correlations that make electrons heavier are left out."], "structure": {"cell": {"a": 6.998, "c": 4.515}, "sites": [["Ta", "2a", 0, 0, 0], ["Nb", "8h", 0.1918, 0.392, 0], ["C", "8h", 0.097, 0.7013, 0]], "relaxed_in": "r²SCAN", "starting_structure": "a calculated one from the Alexandria database"}, "values": {"plasma_frequency_eV": 4.0, "rms_fermi_velocity_1e5_m_per_s": 4.7, "resistivity_times_mean_free_path_1e-16_ohm_m2": 15.4, "lowest_plasma_frequency_eV": 3.82, "highest_plasma_frequency_eV": 4.34, "resistivity_times_mean_free_path_along_best_axis_1e-16_ohm_m2": 13.0, "resistivity_times_mean_free_path_along_worst_axis_1e-16_ohm_m2": 16.9}, "ground_state": {"method": "r²SCAN", "program": "dft", "energy_above_hull_meV_per_atom": 40, "magnetic_order": "none"}, "notes_on_the_results": {"notes": ["The plasma frequency is 3.82 eV in the ab plane and 4.34 along c, with a root mean square of 4.00. On their own k-mesh, these sums have 0.34 states per eV and atom at the Fermi level.", "The resistivity times λ is 16.9 × 10⁻¹⁶ Ω m² in the ab plane and 13.0 along c, with a harmonic mean of 15.4."]}, "run_times": {"this_property": ["r²SCAN single point with band energies (9 atoms, 384 k-points, bands at 94 k-points): 18 s on 4 vCPUs (AMD EPYC).", "r²SCAN single point with band energies, 4 runs (9 atoms, 384 k-points): from 8 s (bands at 282 k-points) to 15 s (bands at 708 k-points) on 16 vCPUs (AMD EPYC), summing to 42 s.", "BoltzTraP2, band interpolation and Boltzmann transport, 3 runs (9 atoms, 4 bands): from 4 s (94 irreducible k-points) to 6 s (282 irreducible k-points) on 4 vCPUs (AMD EPYC), summing to 15 s.", "Together these used 13 vCPU-minutes."]}}